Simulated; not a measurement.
{"formula": "Tl2CeNpSe4", "space_group": "P2/m", "property": "magnetic ordering temperature, exchange couplings and magnons", "method": {"name": "r²SCAN linear response, with a classical Monte Carlo", "program": "The DFT code and UppASD 6.0.2", "known_error": "Our tests had too few crystals with such spins to give its error."}, "notes": ["These values belong to the calculated collinear order, which may well not be the real one, and another order would have others.", "Because of the f moments of Ce and Np, none of the figures below is given as a value.", "The spins are turned slightly, with all the electrons free to relax, and the energy is mapped on E = −Σ J e·e over pairs of unit vectors, so a positive J favours parallel spins.", "The response is on a k-mesh of 70 points, with 172 empty bands and a smearing of 0.05 eV.", "The Curie–Weiss temperature is much rougher than an ordering temperature, and can have the wrong sign where couplings compete.", "The remaining notes are on the crystal's structure and ground state.", "r²SCAN leaves the 4f electron of trivalent Ce at the Fermi level, which can make an insulator a metal. A partly filled 4f shell has several states in r²SCAN, and a calculation can end in one that is up to 0.1 eV per atom above the lowest.", "A partly filled 5f shell has several states in r²SCAN, and a calculation can end in one that is up to 0.1 eV per atom above the lowest, with another gap and another ranking of the magnetic orders.", "The ground state's moments on neptunium are the spins alone, without the orbital moments that spin–orbit coupling brings. The real moments on neptunium, and their order, may be quite different, or they may vanish.", "r²SCAN puts the filled 5f levels of neptunium too high and the empty ones too low, so the real gap may be much wider than r²SCAN's. The ground state leaves out spin–orbit coupling, which may narrow or close its gap.", "r²SCAN+rVV10 can choose the wrong magnetic order, or give one to a crystal that really has none."], "caution": "Some of these results are doubtful; see the notes after them.", "values": {"curie_temperature_K": null}, "structure": {"cell": {"a": 7.453, "b": 4.301, "c": 8.015, "beta": 108.03}, "sites": [["Tl", "1a", 0, 0, 0], ["Tl", "1e", 0.5, 0.5, 0], ["Ce", "1f", 0, 0.5, 0.5], ["Np", "1g", 0.5, 0, 0.5], ["Se", "2m", 0.2406, 0, 0.7122], ["Se", "2n", 0.2662, 0.5, 0.2895]], "relaxed_in": "r²SCAN+rVV10", "starting_structure": "a calculated one from the Alexandria database"}, "ground_state": {"method": "r²SCAN+rVV10", "program": "dft", "energy_above_hull_meV_per_atom": 0, "magnetic_order": "ferrimagnetic"}, "notes_on_the_results": {"notes": ["In this calculation it is an insulator. Its spins are Ce 1.01 and Np 3.97 μB, with what they induce around them. Spin–orbit coupling is left out, and the functional describes the f moments of Ce and Np badly, so what follows may be far from the truth.", "The chief couplings in meV, each with the first atom's number of such neighbours and how their spins lie: Ce–Ce −0.23 (2 at 4.30 Å, parallel); Np–Np +1.56 (2 at 4.30 Å, parallel), −0.18 (2 at 7.45 Å, opposed), −0.06 (2 at 8.01 Å, opposed); Ce–Np +1.47 (4 at 4.30 Å, half opposed).", "All of one atom's couplings add up to: Ce −0.40, Np +3.67 meV. In such a sum each counts as positive where it favours this order. The model fades them out between 7 and 14 Å, and each sum is of the faded ones, though the chief couplings are given whole. Pairs that the crystal's symmetry relates have different couplings in this order, which no Heisenberg model on a rigid lattice would give. The couplings are therefore averaged, and then add up to: Ce −0.44, Np +3.62 meV. In the model, parallel spins lie 2.6 meV per spin below this order, with the structure held.", "Cooled in UppASD, the model ends in another collinear order, 2.6 meV per spin below this order. That gain is 76.7% of the cooled state's energy. In that state the Ce–Np pairs at 4.30 Å that are opposed in this order have a mean cosine of +1.00, and the Np–Np pairs at 7.45 Å that are opposed in this order have a mean cosine of +1.00. That is for the averaged couplings. With those that were calculated, a small turn lowers this order's energy markedly, so a canted state or another order may lie lower.", "In a classical Monte Carlo (UppASD) the cooled state orders at 12 K, against 27 K in mean field. That state isn't the collinear order that was calculated. Couplings from small turns may not hold so far from the calculated order, so they suggest only that turning some spins would lower it. In one direction its order has next to no stiffness, since its layers or chains are hardly coupled or since couplings cancel, and a lone layer or chain of such spins never quite orders. So the Monte Carlo's figure is only an estimate: the temperature at which the order spreads across the finite sample that was simulated, or across one of its layers. Whether and where the real crystal orders would depend on its anisotropy and on quantum fluctuations, which are left out. The Curie–Weiss temperature is +19 K for these classical spins. In a ferrimagnet the Curie–Weiss temperature describes only the susceptibility far above the transition, and says little about the transition itself.", "In our tests this response put near neighbours' couplings up to about 4 meV too far in favour of the order that it started from. With couplings as weak as these, that can decide whether the order is stable, and raise its temperature and its magnons' energies and speeds.", "With the same couplings, quantum spins that all had one S would have mean-field and Curie–Weiss temperatures (S + 1)/S times as large as these classical ones. But the model's moments differ in size, and if the real spins do too, no such factor holds."]}, "run_times": {"this_property": ["r²SCAN single point (16 atoms, 30 k-points, spin-polarised, light settings): 11 min on 4 vCPUs (Intel Xeon).", "r²SCAN single point with exchange couplings (16 atoms, 70 k-points, spin-polarised): 15 min on 32 vCPUs (Intel Xeon).", "UppASD, classical Heisenberg Monte Carlo temperature scan with the model's ground state (4 spins and 180 couplings per cell, supercells of some thousands of spins): 67 s on 16 vCPUs (AMD EPYC).", "Together these used 8.8 vCPU-hours."]}}